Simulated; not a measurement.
{"material": "OsB₂ on diamond(001)", "family": "contacts to diamond", "design": {"semiconductor": "diamond", "face": "(001)", "contact": "OsB2", "termination": null}, "name": "OsB₂ on diamond(001)", "semiconductor": "diamond", "semiconductor_face": "(001)", "contact": "OsB2", "contact_structure": "relaxed from COD 1510804", "contact_space_group": "Pmmn", "spin": "none, so any magnetic order is left out", "terminating_element": null, "segregated_element": null, "method": "Periodic cells of alternating semiconductor and contact, each with two interfaces and its own orientation of the contact, which takes the strain. The learned potential PET-MAD chose each cell's endings and arrangement. Our DFT code then relaxed all but the semiconductor's middle in r²SCAN (PAW, 480 eV). A barrier joins r²SCAN's Fermi level to the bulk's HSE06 band edges through the electrostatic potential in that middle, with spin–orbit coupling in the valence edge. It and the interface energy are means of the cell's two interfaces. The interface energy is against the bulk semiconductor and the strained contact, whose strain energy is the learned potential's, at the chemical potentials given, which are in the middle of any range that is left free, and against the pure element for any added atoms. That with no reservoir has each cell at the potentials that favour it least, of those that the two crystals allow. A relaxation has settled once its forces are under 0.12 eV/Å and the next step promises under 0.03 eV, or once they are under 0.35 eV/Å and two steps have gained under 0.03 eV.", "check_against_measurements": {"summary": "This method failed its comparison with measurements on such contacts. Against published hole barriers of 38 contacts on bare or terminated diamond, it was 0.62 eV off (root mean square), and 0.31 eV too high on average. The difference between two contacts or terminations was 0.66 eV off, which ties with the 0.67 eV of predicting none. Compounds and interface energies are unchecked. That comparison came before terminated faces were made to keep their order, and a rerun of most of those cases was no better. The calculated gap is 5.30 eV, against a measured 5.47 (as quoted by Baumann and Nemanich, Journal of Applied Physics 83, 2072, 1998). So these values are this method's, and aren't known to be a real contact's.", "properties": {}}, "notes": ["with one cell, the barrier is that of the arrangement found, and another search could give a different one", "every interface is clean and at 0 K; the search lets the outer 3 to 4 Å of each crystal mix, which for a reactive metal can take up most or all of the contact, as that may be only 11 Å thick", "the search is short and can miss the lowest arrangement, and the barriers have no image lowering or band bending", "the k-mesh is shifted to leave out the zone's centre, so states at a band's very edge aren't sampled; a negative barrier means that the Fermi level lies in the band, and its size is rough", "VASP supplied the band edges' small steps from the k-mesh to the true extrema, and the spin–orbit shift"], "electron_barrier_eV": 4.57, "hole_barrier_eV": 0.73, "hse06_band_gap_eV": 5.3, "interface_energy_J_per_m2": 4.22, "interface_energy_with_no_reservoir_J_per_m2": 4.44, "values_are": "means over the cells", "cells_without_a_result": 0, "barrier_standard_error_eV": 0.14, "barrier_standard_error_is": "from the 0.14 eV by which such a contact's cells usually scatter", "chemical_potentials_against_the_elements_eV": {"C": 0.0, "Os": -0.35, "B": -0.17}, "cells": [{"contact_face": "(111)", "contact_strains_percent": [3.3, -6.0], "area_angstrom2": 50.7, "formula": "C143B48Os20", "electron_barrier_eV": 4.57, "hole_barrier_eV": 0.73, "interface_energy_J_per_m2": 4.22, "rough_electron_barriers_at_the_semiconductors_upper_and_lower_faces_from_the_field_in_its_middle_eV": [4.62, 4.52], "k_mesh": [6, 4, 1], "largest_force_eV_per_angstrom": 0.328, "relaxation_settled": true, "thickest_mixed_layer_angstrom": 0.8, "contact_atoms": 68, "contact_atoms_over_3.6_angstrom_from_the_semiconductors": 35, "structure_from_the_learned_potential": {"lattice_angstrom": [[-5.035, 0.0, 0.0], [-2.518, -10.071, 0.0], [0.858, -2.695, 28.401]], "species": ["B", "B", "B", "B", "Os", "B", "Os", "B", "B", "Os", "Os", "B", "B", "B", "B", "B", "B", "C", "B", "C", "C", "C", "C", "C", "C", "C", "C", "C", "C", "C", "C", "C", "C", "C", "C", "C", "C", "C", "C", "C", "C", "C", "C", "C", "C", "C", "C", "C", "C", "C", "C", "C", "C", "C", "C", "C", "C", "C", "C", "C", "C", "C", "C", "C", "C", "C", "C", "C", "C", "C", "C", "C", "C", "C", "C", "C", "C", "C", "C", "C", "C", "C", "C", "C", "C", "C", "C", "C", "C", "C", "C", "C", "C", "C", "C", "C", "C", "C", "C", "C", "C", "C", "C", "C", "C", "C", "C", "C", "C", "C", "C", "C", "C", "C", "C", "C", "C", "C", "C", "C", "C", "C", "C", "C", "C", "C", "C", "C", "C", "C", "C", "C", "C", "C", "C", "C", "C", "C", "C", "C", "C", "C", "C", "C", "C", "C", "C", "C", "C", "C", "C", "C", "C", "C", "C", "C", "C", "C", "C", "C", "C", "B", "B", "B", "B", "B", "B", "Os", "B", "Os", "B", "B", "B", "Os", "Os", "B", "B", "B", "B", "Os", "Os", "B", "B", "B", "B", "Os", "Os", "B", "B", "B", "B", "Os", "Os", "B", "B", "B", "B", "Os", "Os", "B", "B", "B", "B", "Os", "Os", "B", "B", "B", "B", "Os", "Os"], "cartesian_positions_angstrom": [[-5.067, -1.845, -10.662], [-3.803, -6.925, -10.726], [-1.801, -1.159, -10.368], [-5.487, -6.192, -10.392], [-3.731, -4.943, -9.992], [-5.119, -3.434, -9.864], [-2.618, -9.974, -9.778], [-4.111, -8.418, -9.727], [-5.838, -8.824, -9.377], [-2.138, -7.134, -9.225], [-3.44, -2.156, -9.131], [-1.612, -3.598, -9.052], [-5.444, -5.043, -8.526], [-2.184, -5.137, -8.403], [-5.25, -7.693, -8.405], [-3.664, -0.147, -8.114], [-1.313, -0.633, -8.103], [-1.514, -2.32, -8.006], [-5.02, -2.485, -7.237], [-2.903, -7.496, -7.127], [-4.982, -0.016, -7.139], [-2.451, -0.071, -7.095], [-4.659, -5.069, -7.082], [-4.578, -7.56, -7.058], [-2.94, -5.022, -7.041], [-2.566, -2.493, -7.032], [-2.546, -8.797, -6.33], [-4.995, -3.802, -6.281], [-4.947, -8.851, -6.25], [-5.014, -1.224, -6.244], [-2.615, -3.772, -6.219], [-2.618, -6.275, -6.225], [-4.938, -6.315, -6.23], [-2.558, -1.262, -6.173], [-6.283, -8.778, -5.405], [-6.296, -6.296, -5.418], [-1.262, -3.812, -5.393], [-1.252, -1.264, -5.327], [-3.806, -3.74, -5.295], [-3.746, -8.851, -5.321], [-3.786, -1.233, -5.302], [-3.776, -6.299, -5.252], [-6.29, -7.538, -4.488], [-6.297, -5.05, -4.482], [-1.253, -2.534, -4.471], [-6.296, -10.045, -4.459], [-1.249, -0.012, -4.436], [-3.792, -2.502, -4.427], [-3.772, -7.569, -4.424], [-3.782, -5.027, -4.417], [-5.036, -10.071, -3.561], [-5.036, -7.553, -3.561], [-5.036, -5.036, -3.561], [-2.518, -10.071, -3.561], [-2.518, -7.553, -3.561], [-2.518, -5.036, -3.561], [-2.518, -2.518, -3.561], [-5.036, -2.518, -3.561], [-5.036, -8.812, -2.67], [-5.036, -6.294, -2.67], [-5.036, -3.777, -2.67], [-2.518, -8.812, -2.67], [-2.518, -6.294, -2.67], [-2.518, -3.777, -2.67], [-2.518, -1.259, -2.67], [-5.036, -1.259, -2.67], [-1.259, -1.259, -1.78], [-3.777, -8.812, -1.78], [-3.777, -6.294, -1.78], [-3.777, -1.259, -1.78], [-6.294, -8.812, -1.78], [-6.294, -6.294, -1.78], [-1.259, -3.777, -1.78], [-3.777, -3.777, -1.78], [-3.777, -10.071, -0.89], [-3.777, -7.553, -0.89], [-3.777, -5.036, -0.89], [-3.777, 0.0, -0.89], [-6.294, -7.553, -0.89], [-6.294, -5.036, -0.89], [-1.259, -2.518, -0.89], [-3.777, -2.518, -0.89], [-5.036, -2.518, 0.0], [-2.518, -10.071, 0.0], [-2.518, -7.553, 0.0], [-2.518, -2.518, 0.0], [-5.036, -10.071, 0.0], [-5.036, -7.553, 0.0], [-5.036, -5.036, 0.0], [-2.518, -5.036, 0.0], [-5.036, -1.259, 0.89], [-2.518, -8.812, 0.89], [-2.518, -6.294, 0.89], [-2.518, -1.259, 0.89], [-5.036, -8.812, 0.89], [-5.036, -6.294, 0.89], [-5.036, -3.777, 0.89], [-2.518, -3.777, 0.89], [-3.777, -3.777, 1.78], [-3.777, -1.259, 1.78], [-6.294, -8.812, 1.78], [-1.259, -3.777, 1.78], [-1.259, -1.259, 1.78], [-3.777, -8.812, 1.78], [-3.777, -6.294, 1.78], [-6.294, -6.294, 1.78], [-3.777, -2.518, 2.67], [-6.294, -10.071, 2.67], [-6.294, -7.553, 2.67], [-1.259, -2.518, 2.67], [-3.777, -10.071, 2.67], [-3.777, -7.553, 2.67], [-3.777, -5.036, 2.67], [-1.259, -5.036, 2.67], [-2.518, -5.036, 3.561], [-2.518, -2.518, 3.561], [-5.036, -10.071, 3.561], [-5.036, -5.036, 3.561], [-5.036, -2.518, 3.561], [-2.518, -10.071, 3.561], [-2.518, -7.553, 3.561], [-5.036, -7.553, 3.561], [-5.022, -6.291, 4.449], [-2.516, -6.292, 4.449], [-5.019, -8.814, 4.445], [-2.515, -8.817, 4.447], [-5.043, -3.777, 4.455], [-2.524, -3.777, 4.45], [-5.035, -1.258, 4.453], [-2.516, -1.259, 4.451], [-6.282, -6.28, 5.308], [-6.278, -8.811, 5.294], [-3.779, -1.271, 5.325], [-1.278, -3.756, 5.341], [-3.783, -3.796, 5.349], [-3.765, -6.307, 5.37], [-1.259, -1.234, 5.367], [-3.767, -8.807, 5.376], [-6.258, -7.544, 6.14], [-3.767, -0.01, 6.166], [-1.27, -5.001, 6.202], [-3.808, -2.546, 6.212], [-1.282, -2.484, 6.249], [-3.783, -5.074, 6.273], [-3.737, -7.555, 6.297], [-3.759, -10.048, 6.305], [-2.37, -7.524, 7.114], [-5.076, -7.562, 7.111], [-5.085, -5.037, 7.128], [-7.462, -10.028, 7.135], [-2.57, -2.502, 7.148], [-2.487, -5.035, 7.165], [-5.064, -2.532, 7.136], [-2.572, -0.026, 7.162], [-7.091, -8.771, 7.914], [-5.416, -6.318, 7.944], [-5.369, -8.821, 7.955], [-2.072, -6.303, 8.007], [-2.57, -3.749, 8.002], [-2.88, -1.282, 7.997], [-5.076, -3.773, 8.024], [-4.711, -1.252, 8.025], [-1.303, -3.721, 8.879], [-3.815, -3.667, 8.99], [-4.689, -6.156, 9.292], [-2.737, -8.595, 9.291], [-4.479, -8.97, 9.354], [-3.823, -1.526, 9.975], [-0.458, -0.068, 10.014], [-2.731, -6.639, 10.117], [-4.063, -4.972, 10.226], [-5.777, -5.353, 10.599], [-2.128, -0.261, 10.678], [-2.249, -3.816, 10.722], [-6.126, -8.856, 10.832], [-5.512, -2.521, 11.125], [-4.371, -7.564, 11.278], [-6.051, -6.851, 11.596], [-2.244, -1.848, 11.541], [-0.53, -0.598, 12.159], [-4.309, -5.597, 12.304], [-4.482, -9.112, 12.206], [-5.722, -4.046, 12.18], [-6.264, -9.353, 12.853], [-2.44, -4.309, 12.85], [-2.674, -7.782, 12.852], [-3.894, -2.762, 12.784], [-2.161, -1.527, 13.377], [-5.963, -6.543, 13.427], [-3.913, -0.836, 13.707], [-2.65, -5.848, 13.765], [-4.68, -9.657, 14.299], [-5.964, -4.601, 14.368], [-6.127, -8.101, 14.309], [-2.369, -3.061, 14.331], [-2.845, -8.355, 14.955], [-4.102, -3.316, 14.957], [-4.294, -6.795, 14.962], [-5.54, -1.777, 14.925], [-3.816, -0.54, 15.517], [-2.546, -5.548, 15.576], [-3.02, -9.906, 15.848], [-4.294, -4.86, 15.898], [-6.301, -8.673, 16.411], [-2.585, -3.614, 16.504], [-2.701, -7.106, 16.403], [-4.03, -2.071, 16.464], [-4.492, -7.354, 17.035], [-0.739, -2.308, 17.101], [-5.91, -5.796, 17.115], [-2.158, -0.769, 16.969]]}, "structure_relaxed_in_r2scan": {"lattice_angstrom": [[-5.035, 0.0, 0.0], [-2.518, -10.071, 0.0], [0.902, -2.643, 28.318]], "species": ["B", "B", "B", "B", "Os", "B", "Os", "B", "B", "Os", "Os", "B", "B", "B", "B", "B", "B", "C", "B", "C", "C", "C", "C", "C", "C", "C", "C", "C", "C", "C", "C", "C", "C", "C", "C", "C", "C", "C", "C", "C", "C", "C", "C", "C", "C", "C", "C", "C", "C", "C", "C", "C", "C", "C", "C", "C", "C", "C", "C", "C", "C", "C", "C", "C", "C", "C", "C", "C", "C", "C", "C", "C", "C", "C", "C", "C", "C", "C", "C", "C", "C", "C", "C", "C", "C", "C", "C", "C", "C", "C", "C", "C", "C", "C", "C", "C", "C", "C", "C", "C", "C", "C", "C", "C", "C", "C", "C", "C", "C", "C", "C", "C", "C", "C", "C", "C", "C", "C", "C", "C", "C", "C", "C", "C", "C", "C", "C", "C", "C", "C", "C", "C", "C", "C", "C", "C", "C", "C", "C", "C", "C", "C", "C", "C", "C", "C", "C", "C", "C", "C", "C", "C", "C", "C", "C", "C", "C", "C", "C", "C", "C", "B", "B", "B", "B", "B", "B", "Os", "B", "Os", "B", "B", "B", "Os", "Os", "B", "B", "B", "B", "Os", "Os", "B", "B", "B", "B", "Os", "Os", "B", "B", "B", "B", "Os", "Os", "B", "B", "B", "B", "Os", "Os", "B", "B", "B", "B", "Os", "Os", "B", "B", "B", "B", "Os", "Os"], "cartesian_positions_angstrom": [[-5.049, -1.901, -10.624], [-3.842, -6.973, -10.701], [-1.8, -1.19, -10.375], [-5.527, -6.222, -10.404], [-3.749, -5.013, -9.957], [-5.147, -3.501, -9.845], [-2.614, -10.019, -9.745], [-4.099, -8.475, -9.728], [-5.819, -8.813, -9.387], [-2.18, -7.183, -9.235], [-3.404, -2.175, -9.156], [-1.62, -3.654, -9.024], [-5.454, -4.993, -8.526], [-2.186, -5.185, -8.4], [-5.233, -7.678, -8.405], [-3.676, -0.165, -8.123], [-1.517, -0.766, -8.304], [-1.534, -2.378, -8.01], [-5.038, -2.476, -7.19], [-2.915, -7.507, -7.12], [-4.895, 0.014, -7.11], [-2.434, -0.082, -7.112], [-4.656, -5.058, -7.092], [-4.57, -7.547, -7.059], [-2.944, -5.037, -7.039], [-2.572, -2.515, -7.016], [-2.528, -8.792, -6.314], [-5.006, -3.792, -6.279], [-4.929, -8.848, -6.27], [-5.024, -1.213, -6.255], [-2.62, -3.785, -6.221], [-2.615, -6.289, -6.224], [-4.945, -6.302, -6.236], [-2.553, -1.269, -6.179], [-6.255, -8.778, -5.404], [-6.294, -6.298, -5.424], [-1.27, -3.815, -5.392], [-1.251, -1.26, -5.332], [-3.81, -3.748, -5.296], [-3.741, -8.852, -5.322], [-3.787, -1.235, -5.306], [-3.782, -6.297, -5.252], [-6.288, -7.539, -4.49], [-6.298, -5.052, -4.485], [-1.252, -2.533, -4.475], [-6.293, -10.046, -4.464], [-1.248, -0.012, -4.441], [-3.791, -2.505, -4.433], [-3.772, -7.569, -4.425], [-3.786, -5.026, -4.416], [-5.036, -10.071, -3.561], [-5.036, -7.553, -3.561], [-5.036, -5.036, -3.561], [-2.518, -10.071, -3.561], [-2.518, -7.553, -3.561], [-2.518, -5.036, -3.561], [-2.518, -2.518, -3.561], [-5.036, -2.518, -3.561], [-5.036, -8.812, -2.67], [-5.036, -6.294, -2.67], [-5.036, -3.777, -2.67], [-2.518, -8.812, -2.67], [-2.518, -6.294, -2.67], [-2.518, -3.777, -2.67], [-2.518, -1.259, -2.67], [-5.036, -1.259, -2.67], [-1.259, -1.259, -1.78], [-3.777, -8.812, -1.78], [-3.777, -6.294, -1.78], [-3.777, -1.259, -1.78], [-6.294, -8.812, -1.78], [-6.294, -6.294, -1.78], [-1.259, -3.777, -1.78], [-3.777, -3.777, -1.78], [-3.777, -10.071, -0.89], [-3.777, -7.553, -0.89], [-3.777, -5.036, -0.89], [-3.777, 0.0, -0.89], [-6.294, -7.553, -0.89], [-6.294, -5.036, -0.89], [-1.259, -2.518, -0.89], [-3.777, -2.518, -0.89], [-5.036, -2.518, 0.0], [-2.518, -10.071, 0.0], [-2.518, -7.553, 0.0], [-2.518, -2.518, 0.0], [-5.036, -10.071, 0.0], [-5.036, -7.553, 0.0], [-5.036, -5.036, 0.0], [-2.518, -5.036, 0.0], [-5.036, -1.259, 0.89], [-2.518, -8.812, 0.89], [-2.518, -6.294, 0.89], [-2.518, -1.259, 0.89], [-5.036, -8.812, 0.89], [-5.036, -6.294, 0.89], [-5.036, -3.777, 0.89], [-2.518, -3.777, 0.89], [-3.777, -3.777, 1.78], [-3.777, -1.259, 1.78], [-6.294, -8.812, 1.78], [-1.259, -3.777, 1.78], [-1.259, -1.259, 1.78], [-3.777, -8.812, 1.78], [-3.777, -6.294, 1.78], [-6.294, -6.294, 1.78], [-3.777, -2.518, 2.67], [-6.294, -10.071, 2.67], [-6.294, -7.553, 2.67], [-1.259, -2.518, 2.67], [-3.777, -10.071, 2.67], [-3.777, -7.553, 2.67], [-3.777, -5.036, 2.67], [-1.259, -5.036, 2.67], [-2.518, -5.036, 3.561], [-2.518, -2.518, 3.561], [-5.036, -10.071, 3.561], [-5.036, -5.036, 3.561], [-5.036, -2.518, 3.561], [-2.518, -10.071, 3.561], [-2.518, -7.553, 3.561], [-5.036, -7.553, 3.561], [-5.024, -6.289, 4.447], [-2.519, -6.292, 4.447], [-5.023, -8.813, 4.444], [-2.519, -8.817, 4.447], [-5.042, -3.776, 4.457], [-2.529, -3.777, 4.451], [-5.04, -1.26, 4.451], [-2.518, -1.26, 4.453], [-6.286, -6.276, 5.301], [-6.281, -8.818, 5.294], [-3.781, -1.274, 5.325], [-1.278, -3.754, 5.334], [-3.782, -3.792, 5.362], [-3.767, -6.308, 5.37], [-1.259, -1.247, 5.364], [-3.772, -8.82, 5.374], [-6.262, -7.546, 6.126], [-3.777, -0.022, 6.168], [-1.269, -4.997, 6.196], [-3.817, -2.531, 6.226], [-1.284, -2.495, 6.25], [-3.787, -5.077, 6.277], [-3.745, -7.562, 6.291], [-3.77, -10.059, 6.297], [-2.381, -7.528, 7.095], [-5.08, -7.568, 7.102], [-5.086, -5.05, 7.119], [-7.48, -10.024, 7.13], [-2.555, -2.501, 7.148], [-2.488, -5.042, 7.153], [-5.073, -2.535, 7.138], [-2.577, -0.02, 7.155], [-7.086, -8.766, 7.903], [-5.439, -6.331, 7.933], [-5.374, -8.818, 7.949], [-2.068, -6.316, 7.985], [-2.573, -3.756, 8.002], [-2.799, -1.28, 8.005], [-5.078, -3.801, 8.015], [-4.849, -1.234, 8.027], [-1.291, -3.748, 8.854], [-3.829, -3.609, 8.972], [-4.751, -6.192, 9.291], [-2.758, -8.564, 9.257], [-4.45, -9.05, 9.318], [-3.857, -1.544, 9.956], [-0.504, -0.111, 9.885], [-2.705, -6.61, 10.114], [-4.102, -5.002, 10.205], [-5.802, -5.316, 10.577], [-2.113, -0.266, 10.602], [-2.279, -3.811, 10.63], [-6.106, -8.821, 10.734], [-5.519, -2.515, 11.082], [-4.338, -7.557, 11.235], [-6.024, -6.838, 11.525], [-2.24, -1.84, 11.458], [-0.555, -0.621, 12.129], [-4.33, -5.591, 12.277], [-4.476, -9.118, 12.125], [-5.728, -4.041, 12.078], [-6.263, -9.346, 12.758], [-2.434, -4.282, 12.786], [-2.652, -7.764, 12.781], [-3.901, -2.757, 12.726], [-2.172, -1.531, 13.321], [-5.957, -6.548, 13.387], [-3.892, -0.819, 13.62], [-2.623, -5.833, 13.684], [-4.677, -9.655, 14.224], [-5.972, -4.597, 14.31], [-6.116, -8.103, 14.234], [-2.355, -3.05, 14.24], [-2.821, -8.339, 14.902], [-4.093, -3.303, 14.903], [-4.249, -6.779, 14.885], [-5.516, -1.756, 14.849], [-3.808, -0.535, 15.454], [-2.532, -5.541, 15.52], [-2.997, -9.889, 15.758], [-4.251, -4.832, 15.808], [-6.292, -8.681, 16.359], [-2.55, -3.595, 16.409], [-2.678, -7.092, 16.359], [-4.01, -2.07, 16.379], [-4.466, -7.325, 16.982], [-0.702, -2.3, 17.041], [-5.853, -5.758, 16.99], [-2.129, -0.76, 16.889]]}}], "notes_on_the_results": {"notes": ["the search could add or remove atoms at the chemical potentials given, as if from a reservoir, and the interface energy includes what that gained; had the two crystals been their only source, with pure elements left over, the same cells would give 4.44 J/m², or less if those elements reacted in turn"]}, "run_times": ["structure search with the learned potential PET-MAD (211 atoms): 1,298 s on 16 vCPUs (AMD EPYC).", "r²SCAN relaxation in our DFT code (211 atoms): 878 s on 16 vCPUs (Intel Xeon).", "r²SCAN single point in our DFT code (211 atoms): 1,025 s on 16 vCPUs (Intel Xeon)."]}